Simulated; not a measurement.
{"formula": "Tl3PaPu2S6", "space_group": "C2/m", "property": "magnetic ground state among collinear orders", "method": {"name": "r²SCAN+rVV10", "program": "dft", "known_error": "On compounds of Ce, Yb and the actinides in our tests, it told rightly whether a magnet has a net moment or is an antiferromagnet in 29 of 41, and gave moments to 30 of 43 that have no magnetic order."}, "notes": ["The moments are spins alone, and a site's is that within a sphere whose radius is about 0.4 of its atom's shortest bond.", "A label such as S1 counts that element's sites, in the structure's order.", "The values with spin–orbit coupling rest on a further run, with no atom moved and the spins started along c. All the others leave it out. A small change in an actinide's spin doesn't show that the coupling matters little.", "Few compounds of Pa have been made, so a missing competing phase is likelier than usual.", "A partly filled 5f shell has several states in r²SCAN, and a calculation can end in one that is up to 0.1 eV per atom above the lowest, with another gap and another ranking of the magnetic orders.", "The moments on protactinium and plutonium are the spins alone, without the orbital moment, which opposes the spin and is usually as large or larger. The real moments on protactinium and plutonium, and their order, may be quite different, or they may vanish. With five 5f electrons plutonium's real moment is about 1 μB at most, and with six it is zero, so a larger spin here doesn't mean a larger real moment.", "r²SCAN puts the filled 5f levels of protactinium and plutonium too high and the empty ones too low, which can close a gap.", "r²SCAN+rVV10 can give a metal moments that are too large, or that the real one lacks, and can choose the wrong order."], "caution": "Some of these results are doubtful; see the notes after them.", "structure": {"cell": {"a": 7.111, "b": 12.28, "c": 7.767, "beta": 107.65}, "sites": [["Tl", "2a", 0, 0, 0], ["Tl", "4g", 0, 0.3313, 0], ["Pa", "2d", 0, 0.5, 0.5], ["Pu", "4h", 0, 0.1654, 0.5], ["S", "4i", 0.2461, 0, 0.7052], ["S", "8j", 0.2285, 0.338, 0.7005]], "relaxed_in": "r²SCAN+rVV10", "starting_structure": "a calculated one from the Alexandria database"}, "values": {"magnetic_order": "antiferromagnetic", "kind_of_order_is_decided_in_this_method": false, "net_moment_μB_per_formula_unit": 0.0, "site_moments_μB": {"Pa": [0.96, -0.96], "Pu": [4.96, -4.96], "S1": [0.04, -0.04], "S2": [0.04, -0.04]}, "with_spin_orbit": {"sizes_of_spin_moments_μB": {"Pa": 0.84, "Pu": 4.74}}, "without_it_on_the_same_k_points": {"sizes_of_spin_moments_μB": {"Pa": 0.96, "Pu": 4.96}}, "list_of_orders": [{"order": "the ground state's order (spins opposed in none of the Pu–Pu pairs at 4.06 Å, none of the Pa–Pu pairs at 4.10 Å, none of the Pu–Pu pairs at 4.12 Å and all of the Pa–Pa pairs at 7.77 Å)", "energy_meV_per_magnetic_atom": -0.6}, {"order": "parallel spins", "energy_meV_per_magnetic_atom": 0}, {"order": "spins opposed in none of the Pu–Pu pairs at 4.06 Å, half of the Pa–Pu pairs at 4.10 Å, half of the Pu–Pu pairs at 4.12 Å and all of the Pa–Pa pairs at 7.77 Å", "energy_meV_per_magnetic_atom": 18.4}, {"order": "spins opposed in all of the Pu–Pu pairs at 4.06 Å, half of the Pa–Pu pairs at 4.10 Å, none of the Pu–Pu pairs at 4.12 Å and all of the Pa–Pa pairs at 7.77 Å", "energy_meV_per_magnetic_atom": 19.6}]}, "ground_state": {"method": "r²SCAN+rVV10", "program": "dft", "energy_above_hull_meV_per_atom": 54}, "notes_on_the_results": {"notes": ["By their coarse meshes of k-points, the list's energies can be several meV off.", "The magnetic order is undecided, since the lowest states are too close to rank with confidence. One of them has a net moment of 12.0 μB per formula unit, and the values are for another. Spins are parallel out to 7.11 Å, and opposed in all of the Pa–Pa pairs at 7.77 Å and in all of the Pa–Pu pairs at 7.77 Å. The spins form alternating (001) layers, 7.4 Å apart.", "This is the lowest state found from 18 collinear starts. The list's distances and energies, per Pa or Pu atom, are from rougher runs with fewer k-points, on the structure relaxed from parallel spins. With the full k-points, and relaxed only where that promised a gain, this state lies 0.5 meV per Pa or Pu atom below parallel spins. Relaxing this order promised next to no gain, so its structure is the one to which the parallel start relaxed. The list leaves out further states, from +18.5 up.", "Spin–orbit coupling takes the ground state's density of states at the Fermi level from 0.64 to 0.51 per eV per atom."]}}